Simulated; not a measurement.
{"formula": "CaLa3Zn4", "space_group": "P4/mmm", "property": "magnetic ground state among collinear orders", "method": {"name": "r²SCAN", "program": "dft", "known_error": "On metals with no moment on V to Ni or in an f shell in our tests, it told rightly whether a magnet has a net moment or is an antiferromagnet in 4 of 7, gave moments to 7 of 18 that have no magnetic order, and made weak magnets' moments several times too large. Its competing phases and elements may have used any of our builds. Put on one zero, their energies agreed within 0.13 meV per atom in nine of ten, but about one magnetic run in fifty ended in another state."}, "notes": ["The moments are spins alone, and a site's is that within a sphere whose radius is about 0.4 of its atom's shortest bond.", "A label such as La1 counts that element's sites, in the structure's order."], "caution": "Some of these results are doubtful; see the notes after them.", "values": {"magnetic_order": "ferromagnetic", "kind_of_order_is_decided_in_this_method": false, "net_moment_μB_per_formula_unit": 0.21, "magnetisation_T": 0.012, "site_moments_μB": {"La1": 0.09, "La2": -0.04, "La3": 0.07}, "spin_polarisation_at_fermi_level_percent": -4, "list_of_orders": [{"order": "parallel spins", "energy_meV_per_magnetic_atom": 0}, {"order": "no moments", "energy_meV_per_magnetic_atom": 3.9}]}, "structure": {"cell": {"a": 5.285, "c": 7.459}, "sites": [["Ca", "1a", 0, 0, 0], ["La", "1b", 0, 0, 0.5], ["La", "1c", 0.5, 0.5, 0], ["La", "1d", 0.5, 0.5, 0.5], ["Zn", "4i", 0, 0.5, 0.2451]], "relaxed_in": "r²SCAN", "starting_structure": "a calculated one from the Alexandria database"}, "ground_state": {"method": "r²SCAN", "program": "dft", "energy_above_hull_meV_per_atom": 11}, "notes_on_the_results": {"notes": ["By their coarse meshes of k-points, the list's energies can be several meV off.", "The polarisation is averaged over about 0.1 eV, and is negative since it favours the minority spin.", "The magnetic order is undecided, since a rougher run with opposed spins, which are slight within the atomic spheres, ended near or below parallel spins and wasn't followed up. The values are for the lowest of the other states. DFT often gives a metal weak moments that the real one lacks, so this one's may not be real.", "No state is clearly lower than this one, of those found from seven collinear starts. The list's distances and energies, per magnetic atom, are from rougher runs with fewer k-points, on the structure relaxed from parallel spins. With the full k-points, and relaxed only where that promised a gain, the best other state lies 4.4 meV per magnetic atom higher. One rougher run, whose opposed spins are slight within the atomic spheres, ended 1.0 meV per magnetic atom below parallel spins, and isn't counted among the other states. So parallel spins may lead by less or not at all. The atoms that count as magnetic here are 2/3 of the La."]}}